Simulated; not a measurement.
{"material": "amorphous C₆₅H₃₅ at 1.858 g/cm³", "nominal_atomic_percent": {"C": 65.0, "H": 35.0}, "how_its_cells_were_made": "Learned potentials (NEPs) cooled 6 melts of about 132 atoms (starting temperature 4000 K) at 35 to 140 K/ps, at the stated density. Of several coolings of each, the amorphous one of lowest energy was annealed by the learned potential PET-MAD. The amorphous ones were 6 from NEP89. VASP, in r²SCAN+rVV10 without spin, then relaxed each glass's atoms at 0 K. Springs hindered gas molecules from forming while it was hot. The density is an input. So fast a quench leaves far more dangling bonds than a real film has, and the composition may really crystallise or unmix.", "cell": "Number 2 of 6. One cell's values scatter about the glass's.", "atoms_in_the_cell": {"C": 86, "H": 46}, "structure": {"method": "A learned potential's quench, last relaxed in r²SCAN+rVV10 by our DFT code.", "cubic_cell_side_angstrom": 9.881, "positions_angstrom": {"C": [[7.52, 9.85, 9.22], [2.42, 7.74, 8.92], [6.22, 2.07, 9.4], [3.47, 9.61, 2.11], [3.45, 7.54, 7.92], [2.05, 4.76, 5.78], [2.4, 4.3, 8.31], [3.43, 3.66, 8.89], [7.32, 4.75, 1.86], [6.18, 7.4, 4.49], [6.49, 3.13, 7.23], [8.37, 0.46, 8.15], [1.55, 8.82, 8.87], [5.37, 3.08, 2.35], [4.74, 1.31, 6.08], [8.73, 4.77, 2.43], [1.34, 8.91, 3.16], [5.84, 2.15, 8.02], [4.36, 0.03, 8.13], [7.23, 6.79, 3.62], [0.12, 9.02, 4.1], [5.07, 8.39, 6.33], [4.29, 8.64, 7.55], [9.64, 4.51, 1.37], [2.41, 6.76, 0.26], [0.79, 2.0, 2.06], [0.89, 9.45, 7.67], [5.58, 8.7, 4.15], [3.68, 6.22, 7.35], [7.3, 4.22, 7.89], [1.19, 2.53, 6.56], [3.44, 3.71, 3.61], [9.1, 4.87, 0.19], [5.21, 6.32, 1.96], [1.52, 5.91, 4.88], [4.89, 3.89, 3.33], [3.25, 4.08, 5.12], [1.18, 9.61, 0.07], [4.92, 7.73, 1.6], [6.69, 6.12, 2.3], [7.06, 7.89, 0.61], [7.34, 6.63, 1.04], [6.52, 3.23, 0.2], [7.94, 0.66, 6.89], [0.24, 1.79, 0.83], [9.27, 5.56, 3.42], [3.88, 0.38, 5.31], [2.46, 7.48, 1.56], [3.19, 2.38, 2.88], [3.63, 8.25, 1.79], [5.65, 0.1, 1.0], [5.57, 2.08, 5.32], [7.8, 8.55, 9.53], [0.62, 6.92, 5.59], [0.97, 3.75, 6.03], [4.5, 0.65, 1.69], [1.93, 1.52, 2.98], [4.32, 2.02, 2.16], [9.42, 7.67, 4.78], [0.09, 1.7, 6.95], [8.98, 9.81, 3.36], [2.26, 0.05, 2.82], [7.68, 5.28, 0.41], [8.52, 1.96, 4.83], [6.25, 7.5, 6.09], [7.31, 5.5, 7.1], [4.88, 5.66, 7.02], [6.47, 0.72, 0.01], [0.53, 0.88, 9.64], [8.9, 1.43, 6.15], [6.19, 6.21, 6.81], [1.14, 4.11, 8.95], [0.04, 4.9, 8.91], [0.85, 5.28, 3.68], [5.91, 8.58, 1.16], [6.53, 3.48, 1.59], [2.46, 5.34, 7.24], [8.54, 1.18, 3.61], [1.36, 7.78, 2.31], [7.6, 2.97, 4.83], [6.76, 4.51, 9.3], [4.97, 1.17, 7.46], [4.76, 9.09, 5.19], [6.54, 2.92, 5.86], [8.57, 6.68, 3.96], [9.87, 0.78, 8.2]], "H": [[4.53, 6.05, 2.78], [8.64, 8.04, 9.06], [2.4, 6.46, 4.52], [5.34, 6.68, 4.41], [5.81, 9.28, 3.28], [3.24, 6.07, 0.13], [4.06, 4.8, 5.24], [3.26, 2.94, 9.68], [5.58, 1.88, 4.26], [0.08, 6.4, 6.38], [1.17, 3.36, 9.72], [9.75, 5.65, 8.15], [1.49, 9.46, 1.07], [1.63, 9.8, 6.95], [1.63, 6.0, 7.47], [5.47, 4.65, 3.83], [5.82, 5.06, 9.18], [8.75, 8.13, 5.51], [0.81, 4.37, 1.49], [2.95, 0.11, 5.81], [2.95, 4.5, 3.01], [4.45, 3.86, 8.62], [7.26, 3.3, 3.87], [0.93, 4.19, 3.76], [3.66, 0.82, 4.35], [0.23, 2.74, 2.62], [0.42, 7.26, 2.13], [7.16, 8.06, 6.36], [3.89, 0.17, 9.1], [0.23, 8.75, 7.16], [9.27, 2.44, 0.64], [9.82, 4.07, 5.9], [1.49, 6.18, 0.22], [8.33, 3.84, 7.97], [4.95, 5.62, 1.16], [1.26, 7.64, 6.08], [7.94, 1.62, 2.82], [6.97, 0.39, 6.51], [1.52, 1.69, 3.98], [0.44, 9.6, 4.97], [3.54, 3.22, 5.72], [2.19, 2.22, 6.83], [4.85, 4.59, 6.86], [8.26, 5.93, 6.81], [8.68, 9.38, 2.4], [1.42, 5.55, 2.8]]}}, "density": {"method": "It's an input.", "g_per_cm3": 1.86}, "pressure": {"method": "The static pressure at that density, in r²SCAN+rVV10 by our DFT code.", "known_error": "It was within 1.5 GPa of VASP's in 19 films. It depends on the quench, and isn't a prediction of a deposited film's stress.", "gpa": 3.6}, "thermal_conductivity": {"method": "Calculated by the harmonic theory of Allen and Feldman, in r²SCAN+rVV10 without spin, by our plane-wave PAW DFT code. That relaxed the cell's atoms again at its volume, to 0.003 eV/Å, and found its force constants by perturbation theory, at 500 eV and the k-point (¼, ¼, ¼). They were interpolated to 4×4×4 wavevectors. The long-ranged forces of the Born charges are left out in this cell, where the filled and empty levels at that k-point, which may be a defect's, lie within 0.5 eV, and the levels there are smeared by 0.05 eV. A mode's diffusivity sums its couplings to the others by the heat flux, and we gave that sum's delta function a Gaussian's standard deviation of 2.5 meV, which is four spacings of the lower half of the modes. The modes have Bose–Einstein statistics, and the structure is frozen at every temperature. Anharmonicity, the long free paths of sound waves, any electrons' heat and a film's interfaces are left out.", "known_error": "It failed its check, and can read far too low. For 17 films of silicon nitride, silicon and carbon at room temperature, it gave a median 0.7 of the measured value, and 0.4 to 1.0 for eight in ten. It told them apart no better than one constant does. Hydrogenated silicon came out at a third of the measured value, and a bulk diamond-like carbon at under a tenth. Three carbon films read 0.8 to 1.5 at room temperature, and 0.4 to 0.9 at 100 K.", "at_300_k_w_per_m_k": 1.01, "along_x_y_and_z_at_300_k_w_per_m_k": [0.981, 1.12, 0.923], "by_temperature_w_per_m_k": {"100 K": 0.356, "150 K": 0.563, "200 K": 0.74, "250 K": 0.888, "300 K": 1.01, "400 K": 1.19, "500 K": 1.3, "600 K": 1.38}}, "run_times": ["r²SCAN+rVV10 relaxation, perturbation theory and Allen–Feldman sums in our DFT code (132 atoms): 526 s on 16 vCPUs (AMD EPYC)."]}